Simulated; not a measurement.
{"formula": "TlAgTcCl6", "space_group": "P-31c", "property": "relaxed structure and formation energy", "method": {"name": "r²SCAN+rVV10", "program": "our DFT code"}, "notes": ["A learned potential took the relaxation's first steps, and DFT finished it. No distortion of lower symmetry was looked for, except any that an order of spins or orbitals brings, so the crystal may be unstable against one.", "The values with spin–orbit coupling rest on a further run, with no atom moved and the spins started along c. All the others leave it out. In our tests on six compounds, our DFT code and VASP differed by 0.01 eV per atom on average in the coupling's effect on the formation energy.", "The hull is built from a list of measured and predicted phases of these elements, in the same method. Most of those were relaxed by a learned potential and then loosely by DFT, which in a few left the potential's cell as it was.", "In our tests the cohesive energies of 22 transition metals missed by 0.4 eV per atom on average, and a compound carries its elements' errors in proportion.", "Without spin–orbit coupling, which lowers free atoms of Tl, Pb, Bi and Po, the cohesive energy is too high.", "The density takes Tc's mass number as 98.", "The formation energy is relative to hcp Tl, fcc Ag, hcp Tc and Cl₂ molecules.", "Our list of phases has no other structure of this formula, so none was compared.", "Technetium has no stable isotope, so this crystal is radioactive.", "Its gap is called direct or indirect in the zone of the magnetic cell, which is twice as large as the crystal's primitive cell and folds its bands.", "Without a U, the gap in r²SCAN+rVV10 of a compound with moments on an open d shell can be several times too narrow.", "r²SCAN+rVV10 can choose the wrong magnetic order, or give one to a crystal that really has none."], "structure": {"cell": {"a": 6.785, "c": 12.601}, "sites": [["Tl", "2b", 0, 0, 0], ["Ag", "2c", "1/3", "2/3", 0.25], ["Tc", "2d", "2/3", "1/3", 0.25], ["Cl", "12i", 0.0406, 0.3934, 0.641]], "relaxed_in": "r²SCAN+rVV10", "before_relaxation": {"source": "a calculated one from the Alexandria database", "space_group": "P-31c", "cell": {"a": 6.905, "c": 13.197}, "sites": [["Tl", "2b", 0, 0, 0], ["Ag", "2c", "1/3", "2/3", 0.25], ["Tc", "2d", "2/3", "1/3", 0.25], ["Cl", "12i", 0.0439, 0.3948, 0.6458]]}}, "values": {"formation_energy_eV_per_atom": -1.006, "energy_above_hull_meV_per_atom": 65, "cohesive_energy_eV_per_atom": 3.23, "band_gap_eV": 1.34, "gap_is_direct": false, "least_direct_gap_eV": 1.41, "density_g_per_cm3": 4.12, "volume_Å3_per_atom": 27.91, "magnetic_order": "antiferromagnetic", "kind_of_order_is_decided_in_this_method": true, "net_moment_μB_per_formula_unit": 0.0, "formation_energy_with_spin_orbit_eV_per_atom": -0.984, "band_gap_with_spin_orbit_eV": 1.3, "dimensions_of_bonding": 3, "is_polar": false, "nearest_neighbours_Å": {"Tc–Cl": 2.36, "Ag–Cl": 2.73, "Tl–Cl": 3.1}, "neighbours": {"Tl": "6 Cl at 3.10 Å [TlCl₆ octahedron]", "Ag": "6 Cl at 2.73 Å [AgCl₆ octahedron, angles 73 to 97°]", "Tc": "6 Cl at 2.36 Å [TcCl₆ octahedron, angles 87 to 94°]", "Cl": "1 Tc at 2.36 Å, 1 Ag at 2.73 Å (Tc–Cl–Ag 100°) and 1 Tl at 3.10 Å"}, "shortest_distances_of_other_pairs_Å": {"Ag–Tc": 3.92}, "lowest_mixture_of_other_formulas": [{"formula": "Ag2TcCl6", "space_group": "R-3", "share_of_atoms": 0.5, "formation_energy_eV_per_atom": -0.906, "structure_is_by_analogy": true}, {"formula": "Tl2TcCl6", "space_group": "Fm-3m", "share_of_atoms": 0.5, "formation_energy_eV_per_atom": -1.236, "structure_is_from": "Alexandria"}], "energy_above_that_mixture_meV_per_atom": 65}, "notes_on_the_results": {"notes": ["Through its 6 Cl, Tl shares corners with 6 Ag and 6 Tc. Through its 6 Cl, Ag shares edges with 3 Tc, and corners with 6 Tl. Through its 6 Cl, Tc shares edges with 3 Ag, and corners with 6 Tl."], "on_the_method": {"known_error": "On compounds with a large volume per atom in our tests, it missed measured formation enthalpies by 0.06 eV per atom and volumes by 1.7% on average. Its competing phases and elements may have used any of our builds. Put on one zero, their energies agreed within 0.13 meV per atom in nine of ten, but about one magnetic run in fifty ended in another state."}}, "run_times": {"relaxation_and_ground_state": ["The learned potential PET-MAD, first guess at the structure, which DFT may not use (18 atoms): 14 s on 4 vCPUs (Intel Xeon).", "Our DFT code, r²SCAN+rVV10 single point, 4 runs (18 atoms, 32 k-points): from 12 s (light settings) to 44 s (spin-polarised) on 4 vCPUs (Intel Xeon), summing to 1.8 min.", "Our DFT code, r²SCAN+rVV10 single point, 4 runs (36 atoms, 16 k-points, spin-polarised, light settings): 19 to 48 s each on 16 vCPUs (Intel Xeon), summing to 2.2 min.", "Our DFT code, r²SCAN+rVV10 relaxation, 4 runs (spin-polarised): from 17 s (18 atoms, 75 k-points, 2 steps) to 61 s (36 atoms, 54 k-points, 3 steps) on 16 vCPUs (Intel Xeon), summing to 2.5 min.", "Our DFT code, r²SCAN+rVV10 single point with band energies, 3 runs (36 atoms, spin-polarised): from 64 s (12 k-points, bands at 13 k-points) to 5.6 min (54 k-points, bands at 58 k-points) on 16 vCPUs (Intel Xeon), summing to 9.2 min.", "Our DFT code, r²SCAN+rVV10+SOC single point with band energies (36 atoms, 12 k-points, bands at 13 k-points): 2.1 min on 16 vCPUs (Intel Xeon).", "Together these used 4.4 vCPU-hours."]}}